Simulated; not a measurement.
{"formula": "K2PdBr4F2", "space_group": "C2/m", "property": "refractive index and optical absorption", "method": {"name": "r²SCAN+rVV10 by independent particles, moved to HSE06's gap, without excitons, local fields, phonons or spin–orbit coupling", "program": "dft", "known_error": "In our tests on 54 crystals with direct gaps over 1.2 eV, it missed the refractive index measured below the gap by 3% on average, while Abbe numbers were about a quarter too high, and absorption near the edge was often only half the measured."}, "notes": ["The onsets share the error of HSE06's gap. We have no test on such crystals, and in our tests on nine compounds of Pd, Pt or Ir without moments, none an oxide, fluoride or chloride, HSE06 missed the measured gap by 0.3 eV on average, either way.", "Coordinates of k are in the reciprocal axes of the conventional cell."], "caution": "Some of these results are doubtful; see the notes after them.", "values": {"refractive_index_at_long_wavelengths": 2.13, "electronic_permittivity": 4.52, "refractive_index_at_589_nm": 2.47, "refractive_index_at_589_nm_by_polarisation": {"nearly perpendicular to the bc plane": 1.86, "at 7° from c": 2.67, "along b": 2.8}, "birefringence_at_long_wavelengths": 0.52, "birefringence_at_589_nm": 0.939, "abbe_number": null, "onset_of_direct_absorption_at_1_per_μm_eV": 2.36, "onset_above_band_gap_eV": 1.0, "onset_of_direct_absorption_at_10_per_μm_eV": 2.6, "direct_absorption_at_589_nm_per_μm": 0.017, "efficiency_of_an_ideal_solar_cell_0.5_μm_thick_by_direct_absorption_percent": 8.4}, "structure": {"cell": {"a": 11.47, "b": 7.066, "c": 7.037, "beta": 127.31}, "sites": [["K", "4i", 0.2504, 0, 0.8117], ["Pd", "2a", 0, 0, 0], ["Br", "8j", 0.036, 0.2464, 0.2799], ["F", "4i", 0.208, 0, 0.1438]], "relaxed_in": "r²SCAN+rVV10", "starting_structure": "a calculated one, made by putting other elements into a structure from the Materials Project or the Crystallography Open Database and relaxing it with the learned potential PET-OMat"}, "ground_state": {"method": "r²SCAN+rVV10", "program": "dft", "energy_above_hull_meV_per_atom": 49, "magnetic_order": "none"}, "notes_on_the_results": {"notes": ["Every transition is moved up by 0.86 eV, which makes the least direct gap 2.07 eV, as in HSE06. The band gap in HSE06 is 1.36 eV, and without phonons nothing is absorbed between the two.", "The transition across r²SCAN+rVV10's least direct gap, at the zone-boundary point k = (1, 0, 0), is forbidden or nearly so: its Kane energy 2|p|²/m is under 0.01 eV. No transition at that point up to 3.0 eV higher has a mean Kane energy of 1 eV.", "Some polarisation reaches 1 per μm at 2.29 eV, and at 2.54 eV all of them do, a spread of 0.26 eV. The first polarisation lies along b and the last perpendicular to the bc plane, 90° apart.", "Up to 9 eV, the mean ε₂, smoothed by 0.1 eV, has peaks of 7.1 at 2.8 eV and 3.4 at 6.2 eV.", "Light of 589 nm lies above the direct gap, so the index there is the real part of a complex one, which we haven't tested and which can change fast with the wavelength. The mean index rises by 0.7548 from 656 to 486 nm, for an Abbe number of 2.0, which doesn't count, since the crystal absorbs at or near those wavelengths.", "Sunlight (AM1.5G) offers 34.2 mA/cm² above the band gap of 1.36 eV, of which a film 500 nm thick on a mirror, with no reflection at its front, absorbs 8.9 by direct transitions. With only the radiative loss of a perfect absorber with that gap, a film's efficiency would be 8.4%. With so indirect a gap a real film also absorbs with a phonon's help, as silicon does, and could be far more efficient.", "The remaining notes are on the crystal's structure and ground state.", "In our tests on compounds of Rh, Ir, Pd, Pt or Au with oxygen or a halogen, so narrow a gap in r²SCAN+rVV10 was typically 45 to 65% narrower than HSE06's, which may itself be too wide."]}, "run_times": {"this_property": ["HSE06 single point (9 atoms, 4×4×4 k-mesh): 21 s on 16 vCPUs (Intel Xeon).", "r²SCAN+rVV10 single point with independent-particle optics (9 atoms, 144 k-points, 72-point k-mesh for the optics, 86 bands, k·p interpolation between the k-points): 71 s on 4 vCPUs (Intel Xeon).", "r²SCAN+rVV10 single point with independent-particle optics (9 atoms, 144 k-points, 1 k-point for the optics, 19 empty bands): 49 s on 4 vCPUs (Intel Xeon).", "Together these used 14 vCPU-minutes."]}}